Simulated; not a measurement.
{"material": "amorphous Ge₃Sb₂Te₆", "nominal_atomic_percent": {"Ge": 27.27, "Sb": 18.18, "Te": 54.55}, "how_its_cells_were_made": "A learned potential (a NEP) cooled 6 melts of about 99 atoms (starting temperature 1200 K) at 0.7 to 6.3 K/ps, under 0.3 GPa, and another, PET-MAD, annealed them. VASP, in r²SCAN+rVV10 without spin, then relaxed each glass's atoms and volume at 0 K. The melts were cooled under a load, which was chosen to bring six trial glasses near their measured densities. So fast a quench leaves more disorder than a real glass has, and the composition may really crystallise or unmix.", "remarks": ["Some of these results are doubtful; see the notes after them."], "cell": "Number 5 of 5. One cell's values scatter about the glass's.", "atoms_in_the_cell": {"Ge": 27, "Sb": 18, "Te": 54}, "structure": {"method": "A learned potential's quench, last relaxed in r²SCAN+rVV10 by our DFT code.", "cubic_cell_side_angstrom": 14.932, "positions_angstrom": {"Ge": [[8.37, 2.33, 12.22], [7.14, 12.78, 4.02], [0.76, 4.46, 6.72], [7.04, 0.17, 0.55], [6.86, 2.17, 5.27], [9.7, 7.66, 10.14], [5.3, 3.18, 10.67], [3.0, 0.36, 10.59], [14.11, 14.68, 9.38], [4.78, 14.05, 0.33], [14.28, 7.22, 13.47], [7.17, 8.58, 13.32], [11.87, 4.76, 7.51], [11.9, 0.99, 11.2], [3.97, 7.82, 5.85], [11.86, 4.68, 12.01], [2.08, 6.68, 2.49], [13.09, 12.51, 10.21], [13.85, 1.36, 0.05], [0.39, 13.4, 1.85], [14.07, 5.38, 8.33], [8.88, 11.87, 0.05], [10.61, 6.43, 13.68], [5.01, 14.3, 7.14], [9.62, 2.61, 1.63], [0.42, 1.72, 3.54], [0.48, 13.45, 13.47]], "Sb": [[8.38, 6.02, 6.79], [6.21, 9.39, 5.66], [10.23, 8.96, 3.5], [13.73, 8.01, 5.46], [11.71, 10.82, 8.63], [2.17, 11.43, 10.19], [9.05, 13.59, 10.15], [12.85, 5.2, 1.75], [11.75, 12.45, 4.73], [5.1, 5.25, 13.98], [6.05, 12.01, 12.0], [3.06, 9.2, 13.52], [2.85, 11.6, 4.33], [10.99, 9.12, 14.07], [3.48, 4.18, 7.05], [2.51, 4.1, 13.64], [12.1, 2.08, 7.7], [4.74, 1.93, 3.56]], "Te": [[9.46, 10.83, 5.44], [14.74, 14.05, 4.27], [14.7, 2.04, 6.52], [8.95, 10.26, 12.2], [2.8, 3.07, 9.6], [10.95, 2.29, 13.37], [3.45, 6.81, 8.2], [9.19, 3.17, 4.36], [7.44, 7.97, 8.53], [14.75, 11.21, 11.86], [13.22, 13.53, 0.23], [8.55, 9.41, 1.29], [0.09, 5.64, 4.45], [6.07, 11.64, 14.85], [1.7, 11.22, 1.58], [1.53, 0.65, 0.96], [10.68, 13.36, 7.88], [10.11, 4.98, 9.45], [8.84, 13.91, 2.17], [4.41, 11.78, 7.11], [14.15, 7.97, 8.25], [11.25, 13.33, 11.99], [1.82, 9.33, 5.72], [3.34, 12.85, 12.38], [14.22, 4.0, 10.47], [13.63, 11.38, 6.64], [6.62, 3.58, 7.44], [3.34, 1.04, 5.92], [5.04, 10.22, 3.16], [4.11, 5.88, 4.06], [7.9, 14.72, 13.02], [5.49, 0.02, 9.58], [12.32, 10.83, 2.55], [14.67, 0.62, 11.91], [7.58, 7.28, 4.27], [6.96, 2.72, 1.06], [8.36, 6.38, 12.19], [4.31, 1.88, 12.94], [1.68, 7.07, 12.23], [11.31, 6.3, 5.49], [10.73, 1.09, 5.43], [4.87, 5.88, 11.26], [4.4, 7.6, 0.49], [5.14, 9.26, 11.5], [12.51, 8.02, 11.68], [9.15, 1.45, 9.74], [12.86, 2.29, 2.46], [7.43, 14.66, 6.16], [4.8, 14.05, 3.04], [9.97, 5.34, 1.36], [2.12, 4.07, 1.55], [13.68, 8.26, 0.81], [1.5, 13.63, 8.58], [13.86, 4.63, 14.04]]}}, "density": {"method": "The volume that VASP's r²SCAN+rVV10 gave after the learned potential's quench.", "known_error": "It was about 4% under the measured density in 32 chalcogenide glasses and films.", "g_per_cm3": 5.51}, "thermal_conductivity": {"method": "Calculated by the harmonic theory of Allen and Feldman, in r²SCAN+rVV10 without spin, by our plane-wave PAW DFT code. That relaxed the cell's atoms again at its volume, to 0.003 eV/Å, and found its force constants by perturbation theory, at 300 eV and Γ. They were interpolated to 4×4×4 wavevectors. The long-ranged forces of the Born charges are left out in this cell, where the filled and empty levels at that k-point, which may be a defect's, lie within 0.5 eV, and the levels there are smeared by 0.05 eV. A mode's diffusivity sums its couplings to the others by the heat flux, and we gave that sum's delta function a Gaussian's standard deviation of 0.28 meV, which is four spacings of the lower half of the modes. The modes have Bose–Einstein statistics, and the structure is frozen at every temperature. Anharmonicity, the long free paths of sound waves, any electrons' heat and a film's interfaces are left out.", "known_error": "It usually reads low, and it failed its check on changes. For about 35 chalcogenide glasses and films at room temperature, it gave a median of about 0.75 of the measured value, and 0.6 to 1.15 for eight in ten. Most bulk selenides read about 0.7, as did Ge₂Sb₂Te₅, the best-measured film, while one laboratory's films and two Te-rich glasses mostly read high. It followed the changes among bulk Ge–Ga–Se glasses, but among like tellurides it did worse than assuming none. Other temperatures are unchecked, and many such glasses soften or crystallise below 600 K.", "at_300_k_w_per_m_k": 0.149, "along_x_y_and_z_at_300_k_w_per_m_k": [0.162, 0.14, 0.143], "by_temperature_w_per_m_k": {"100 K": 0.14, "150 K": 0.145, "200 K": 0.147, "250 K": 0.148, "300 K": 0.149, "400 K": 0.149, "500 K": 0.149, "600 K": 0.149}}, "notes_on_the_results": {"remarks": ["3 of the 6 melts showed Bragg peaks at first, and ended amorphous only when cooled again, faster.", "1 of the 6 melts ended with crystallites or stacked layers, and is left out."]}, "run_times": ["r²SCAN+rVV10 relaxation, perturbation theory and Allen–Feldman sums in our DFT code (99 atoms): 3,377 s on 16 vCPUs (AMD EPYC)."]}